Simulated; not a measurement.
{"material": "amorphous As₁₆Se₅₃Te₃₁", "family": "selector and phase-change alloys", "design": {"base": "Se", "second": "Te", "second_percent": 31, "third": "As", "third_percent": 16, "fourth": null, "fourth_percent": 0}, "nominal_atomic_percent": {"As": 16.0, "Se": 53.0, "Te": 31.0}, "method": "One cell of this glass. A learned potential (a NEP) made a melt of about 100 atoms at 1400 K. The DFT code then cooled it on r²SCAN+rVV10's own forces, from 1200 to 300 K at 14 K/ps under 0.3 GPa, at Γ, with large-core PAW datasets, a cutoff of 300 eV, a smearing of 0.15 eV, steps of 10 fs and a loose convergence of the electrons. It then relaxed the atoms and the volume at 0 K, with its usual datasets. One cell's values scatter about the glass's. The load was chosen to bring six trial glasses near their measured densities when a learned potential cooled them. So fast a quench leaves more disorder than a real glass has, and the composition may really crystallise or unmix. The DFT code calculated the cells in r²SCAN+rVV10 at Γ, without spin. A cell counts as relaxed if no force is over 0.15 eV/Å. A learned potential proposes how the ions follow a strain or a field, and directions in which it slides are pinned. That can leave one cell's modulus a fifth too high. The moduli are Voigt's averages, an upper bound. Neighbours are counted within 0.4 Å of the sum of their covalent radii but not across four-membered rings, and their means are over the atoms. The mean bond length averages each kind of bond's median. The formation energy is from the elements' crystals, in the same build and at the same cutoff but on their own k-meshes, with no correction. The electrons' responses are plain r²SCAN's. ε∞ and the Born charges are by perturbation theory, on a shifted 2×2×2 mesh. The spectrum is the DFT code's, of independent electrons on a 2×2×2 mesh, with the empty bands raised by HSE06's shift. Tauc's line is fitted where α is 100,000 to 400,000 per cm. The index is at 1550 nm, from that spectrum alone. The index leaves out the defects' absorption, below the Tauc gap or under 0.25 eV in r²SCAN. From that cut up to the foot of the range of Tauc's fit, or to 0.2 eV above the cut if that is higher, ε₂ is capped by a curve of Tauc's form, (1 − cut/E)², which is scaled to meet the spectrum there, so that ε₂ falls to zero with no step. That shape is a choice. The cut, and the share of ε₂ that the cap keeps, are the whole glass's. A nearly gapless cell's index can be a fifth from the others'. In plain r²SCAN this cell's gap is 0.95 eV at Γ, but 0.83 eV on the spectrum's mesh, so a gap at Γ overstates its band gap.", "check_against_measurements": "None of these values has been checked against measurements.", "atoms_in_the_cell": {"As": 16, "Se": 53, "Te": 31}, "density_g_per_cm3": 4.845, "youngs_modulus_gpa": null, "mean_coordination": 2.2, "mean_bond_length_angstrom": 2.524, "formation_energy_ev_per_atom": 0.043, "static_dielectric_constant": 15.253, "refractive_index": 3.242, "tauc_gap_ev": null, "bulk_modulus_gpa": null, "shear_modulus_gpa": null, "electronic_dielectric_constant": 10.348, "hse06_gap_between_levels_at_gamma_ev": 1.329, "failures": [], "structure_relaxed_by_dft": {"cubic_cell_side_angstrom": 14.738, "positions_angstrom": {"As": [[6.387, 1.784, 4.91], [7.429, 4.52, 13.86], [6.604, 4.684, 10.415], [5.022, 7.278, 8.781], [2.082, 12.799, 1.863], [9.99, 0.849, 8.533], [7.646, 7.77, 11.398], [3.504, 12.645, 8.833], [14.689, 12.501, 8.724], [4.07, 10.048, 6.729], [8.721, 1.714, 1.385], [10.141, 14.168, 12.114], [3.16, 0.497, 4.021], [6.534, 8.966, 3.551], [13.174, 6.942, 5.389], [10.99, 6.667, 9.862]], "Se": [[8.544, 5.763, 2.964], [5.256, 3.828, 4.441], [2.612, 4.897, 1.797], [3.519, 3.245, 12.504], [0.667, 14.661, 1.283], [5.401, 0.515, 3.055], [8.65, 14.556, 10.234], [0.797, 2.805, 10.103], [12.384, 5.313, 8.439], [8.354, 2.535, 7.787], [13.648, 12.91, 12.293], [1.731, 1.697, 2.499], [8.437, 4.657, 8.822], [10.263, 6.929, 14.602], [4.401, 14.662, 7.936], [9.387, 3.752, 0.285], [7.651, 13.008, 14.424], [4.129, 6.88, 2.04], [0.627, 10.457, 9.744], [5.854, 3.74, 0.828], [13.169, 2.277, 7.041], [0.654, 11.526, 0.39], [8.421, 0.375, 13.573], [12.724, 12.841, 10.169], [11.978, 7.298, 3.28], [11.311, 12.138, 4.661], [7.246, 2.965, 11.98], [5.214, 7.069, 6.36], [13.026, 3.538, 14.199], [7.854, 10.953, 4.106], [14.634, 9.02, 7.991], [2.522, 11.964, 6.726], [0.084, 1.309, 8.453], [6.091, 11.155, 7.527], [1.3, 3.789, 13.22], [3.477, 9.102, 8.891], [11.49, 12.399, 0.116], [11.389, 5.632, 6.333], [14.588, 5.067, 4.684], [11.065, 4.839, 11.446], [13.462, 8.92, 14.712], [7.834, 10.02, 12.229], [1.6, 13.746, 10.004], [11.014, 0.935, 1.577], [14.736, 14.21, 5.246], [14.344, 1.81, 5.047], [3.955, 13.178, 0.446], [10.516, 8.926, 4.032], [7.212, 8.253, 9.042], [11.484, 1.349, 11.653], [10.567, 9.581, 7.602], [8.813, 14.293, 6.872], [9.662, 11.296, 8.924]], "Te": [[2.774, 6.477, 5.702], [1.337, 6.345, 13.371], [13.56, 0.737, 12.976], [0.45, 6.994, 10.832], [5.278, 7.337, 12.54], [1.594, 8.737, 4.751], [12.232, 6.102, 13.368], [11.023, 9.737, 14.627], [5.165, 13.073, 11.645], [13.287, 13.139, 3.409], [8.751, 2.614, 4.039], [4.478, 1.942, 14.423], [10.058, 0.055, 4.699], [3.206, 2.754, 5.471], [2.497, 8.719, 2.021], [4.969, 3.509, 8.635], [7.446, 8.136, 1.25], [0.306, 5.659, 2.185], [8.421, 7.365, 4.805], [12.602, 2.959, 1.873], [2.665, 13.269, 12.845], [12.72, 8.334, 11.103], [2.434, 4.532, 9.091], [4.382, 9.764, 13.36], [13.954, 10.288, 2.176], [6.13, 12.378, 5.29], [5.069, 0.781, 10.304], [9.423, 12.593, 1.526], [10.186, 10.529, 11.369], [12.83, 10.457, 6.762], [5.97, 10.496, 0.853]]}}, "notes_on_the_results": {"why_null": "Values of tauc_gap_ev that aren't known to be sound are left out. Values of youngs_modulus_gpa, bulk_modulus_gpa and shear_modulus_gpa that aren't known to be sound are left out."}, "run_times": ["melt and quench on a learned NEP in LAMMPS, and an anneal on PET-MAD-S 1.6, of which only 4 hot melts are used here, 6 runs (100 atoms): 678 to 1,324 s each on 4 vCPUs (AMD EPYC, Intel Xeon).", "r²SCAN+rVV10 dynamics in the DFT code, for one of a quench's four stages, 16 runs (100 atoms): 183 to 283 s each on one H100.", "r²SCAN+rVV10 relaxation, 4 runs (100 atoms): 399 to 1,202 s each on 8 vCPUs (Intel Xeon).", "r²SCAN optical spectrum and HSE06 levels in the DFT code, 4 runs (100 atoms): 125 to 209 s each on 16 vCPUs (AMD EPYC, Intel Xeon).", "r²SCAN+rVV10 elastic constants in the DFT code, with the ions' moves proposed by the learned potential PET-MAD-S 1.6, 3 runs (100 atoms): 270 to 361 s each on 16 vCPUs (AMD EPYC).", "r²SCAN response to a field in the DFT code, 4 runs (100 atoms): 22 to 25 s each on one H100.", "r²SCAN+rVV10 force constants in the DFT code, along moves proposed by the learned potential PET-MAD-S 1.6, 4 runs (100 atoms): 169 to 227 s each on 16 vCPUs (AMD EPYC).", "elastic constants in the DFT code, with no result: 357 s on 16 vCPUs (AMD EPYC)."]}